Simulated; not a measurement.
{"formula": "Cr2NiB2", "space_group": "Immm", "property": "relaxed structure and formation energy", "method": {"name": "r²SCAN", "program": "dft", "known_error": "On alloys and other crystals with few anions or none in our tests, it missed measured formation enthalpies by 0.05 eV per atom and volumes by 1.5% on average. Its competing phases and elements may have used one too. Put on one zero, their energies agreed within 0.13 meV per atom in nine of ten, but about one magnetic run in fifty ended in another state."}, "notes": ["A learned potential took the relaxation's first steps, and DFT finished it. No distortion of lower symmetry was looked for, except any that an order of spins or orbitals brings, so the crystal may be unstable against one.", "The hull is built from a list of measured and predicted phases of these elements, in the same method. Most of those were relaxed by a learned potential and then loosely by DFT, which in a few left the potential's cell as it was.", "In our tests the cohesive energies of 22 transition metals missed by 0.4 eV per atom on average, and a compound carries its elements' errors in proportion.", "r²SCAN puts the magnetic metals Cr, Fe and Co too low in energy beside many of their compounds, so one that has been made can seem unstable, most of all where that element is among its competing phases. In our tests, the formation energies of CoSb, Co₂P, Zr₂Co, HfCo₂, FeGe, FeSi and Cr₃Si lay about 0.1 to 0.2 eV per atom above measured ones, but those of Pt's alloys with Cr or Fe (CrPt₃, FePt, FePt₃ and Fe₃Pt) lay about as far below.", "r²SCAN can choose the wrong magnetic order, or give one to a crystal that really has none."], "caution": "Some of these results are doubtful; see the notes after them.", "values": {"formation_energy_eV_per_atom": -0.345, "energy_above_hull_meV_per_atom": 7, "cohesive_energy_eV_per_atom": 5.15, "band_gap_eV": 0.29, "gap_is_direct": false, "least_direct_gap_eV": 0.55, "density_g_per_cm3": 6.74, "volume_Å3_per_atom": 9.08, "magnetic_order": "antiferromagnetic", "kind_of_order_is_decided_in_this_method": true, "net_moment_μB_per_formula_unit": 0.0, "dimensions_of_bonding": 3, "is_polar": false, "nearest_neighbours_Å": {"B–B": 1.72, "Ni–B": 2.02, "Cr–B": 2.2}, "neighbours": {"Cr": "6 B (4 at 2.20 and 2 at 2.47 Å), 4 Ni (2 at 2.53 and 2 at 2.62 Å) and 7 Cr (4 at 2.76, 1 at 2.77 and 2 at 2.97 Å)", "Ni": "4 B at 2.02 Å and 8 Cr (4 at 2.53 and 4 at 2.62 Å)", "B": "1 B at 1.72 Å, 2 Ni at 2.02 Å and 6 Cr (4 at 2.20 and 2 at 2.47 Å)"}, "shortest_distances_of_other_pairs_Å": {"Ni–Ni": 2.97}, "lowest_mixture_of_other_formulas": [{"formula": "CrB", "space_group": "I4_1/amd", "share_of_atoms": 0.68, "formation_energy_eV_per_atom": -0.424, "structure_is_from": "the Materials Project"}, {"formula": "Cr3Ni20B6", "space_group": "Fm-3m", "share_of_atoms": 0.29, "formation_energy_eV_per_atom": -0.217, "structure_is_by_analogy": true}, {"formula": "Cr", "share_of_atoms": 0.03}], "energy_above_that_mixture_meV_per_atom": 7}, "structure": {"cell": {"a": 2.968, "b": 4.452, "c": 6.874}, "sites": [["Cr", "4i", 0, 0, 0.2989], ["Ni", "2b", 0, 0.5, 0.5], ["B", "4g", 0, 0.3065, 0]], "relaxed_in": "r²SCAN", "before_relaxation": {"source": "a guess, made by putting other elements into another crystal's structure, and relaxing or resizing it with learned potentials", "space_group": "Immm", "cell": {"a": 3.032, "b": 4.341, "c": 6.567}, "sites": [["Cr", "4i", 0, 0, 0.3026], ["Ni", "2b", 0, 0.5, 0.5], ["B", "4g", 0, 0.2997, 0]]}}, "notes_on_the_results": {"notes": ["The formation energy is relative to antiferromagnetic bcc Cr, ferromagnetic fcc Ni and α-rhombohedral B.", "Learned potentials relaxed some other structures of this formula and put them higher, and DFT didn't calculate them, so one may still be lower. The nearest is in space group P4/mbm, and is estimated to lie about 20 meV per atom higher.", "The relaxed crystal is itself among the listed phases, one built by analogy with a form of W₂NiB₂.", "The band gap is indirect, from a point near k = (0, 0.15, 0) to a point near k = (0.34, 0, 1). The least direct gap lies at a point near k = (0.11, 0.23, 1). Here k is in the reciprocal axes of the conventional cell.", "Calculated moments can open a gap as narrow as this crystal's in one that is really a metal, as r²SCAN's do in TaSe₂, though a real gap may also be wider."]}, "run_times": {"relaxation_and_ground_state": ["The learned potential PET-OMat, first guess at the structure, which DFT may not use (5 atoms): 8 s on 4 vCPUs (AMD EPYC).", "r²SCAN single point, 21 runs: from 6 s (5 atoms, 192 k-points, spin-polarised) to 21 s (10 atoms, 384 k-points, spin-polarised, light settings) on 4 vCPUs (AMD EPYC), summing to 4.8 min.", "r²SCAN single point, 9 runs (10 atoms, spin-polarised, light settings): from 6 s to 17 s (both of those: 384 k-points) on 16 vCPUs (AMD EPYC), summing to 85 s.", "r²SCAN relaxation, 2 runs (5 atoms): 14 s (864 k-points, 6 steps) and 19 s (576 k-points, spin-polarised, 2 steps) on 4 vCPUs (AMD EPYC).", "r²SCAN relaxation, 8 runs (5 atoms): from 10 s (2,048 k-points, 4 steps) to 16 s (864 k-points, spin-polarised, 12 steps) on 16 vCPUs (AMD EPYC), summing to 1.8 min.", "r²SCAN single point with band energies (5 atoms, 864 k-points, bands at 374 k-points, spin-polarised): 10 s on 16 vCPUs (AMD EPYC).", "r²SCAN single point with band energies (5 atoms, 864 k-points, bands at 51 k-points, spin-polarised): 18 s on 4 vCPUs (AMD EPYC).", "Together these used 77 vCPU-minutes."]}}